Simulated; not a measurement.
{"material": "amorphous Ta₈₇Te₁₃ oxide", "nominal_atomic_percent": {"O": 70.89, "Ta": 25.33, "Te": 3.78}, "how_its_cells_were_made": "The learned potential PET-MAD-S 1.6 cooled 6 melts of about 102 atoms (starting temperature 4000 to 4500 K) at 88 to 99 K/ps, with its pressure corrected to DFT's, to 45% of their starting temperature, and then to 300 K in a few ps. VASP, in r²SCAN+rVV10 without spin, then relaxed each glass's atoms and volume at 0 K. Springs kept the hot anions from pairing. So fast a quench leaves more disorder than a real glass has, and the composition may really crystallise or unmix.", "cells": 6, "density": {"method": "The volume that VASP's r²SCAN+rVV10 gave after the learned potential's quench.", "known_error": "It was 4% from the measured density (root mean square) in 45 oxide glasses and dense films.", "g_per_cm3": 7.05}, "thermal_conductivity": {"method": "Calculated by the harmonic theory of Allen and Feldman, in r²SCAN+rVV10 without spin, by our plane-wave PAW DFT code. That relaxed each cell's atoms again at its volume, to 0.003 eV/Å, and found its force constants by perturbation theory, at 500 eV and Γ. They were interpolated to 4×4×4 wavevectors, with the long-ranged forces of the Born charges. A mode's diffusivity sums its couplings to the others by the heat flux, and we gave that sum's delta function a Gaussian's standard deviation of 1 to 1.1 meV, which is four spacings of the lower half of the modes. The modes have Bose–Einstein statistics, and the structure is frozen at every temperature. Anharmonicity, the long free paths of sound waves, any electrons' heat and a film's interfaces are left out.", "known_error": "It usually reads low, and it failed its check on films. For about 55 bulk oxide glasses at room temperature, it gave a median 0.8 of the measured value, and 0.65 to 1.1 for eight in ten. About a quarter of those were measured as diffusivities, which we multiplied by our own heat capacities. For 19 oxide and nitride films the median was 0.8 too, but that range was 0.5 to 1.6, and it predicted the changes between one laboratory's films no better than assuming none. In–Zn and In–Ga–Zn oxides read 0.45 to 0.75, and no oxide of Hf or Zr could be checked. Other temperatures are nearly unchecked, and the cold values can be much lower still, as Si₃N₄'s was at 100 K.", "numerical_tests": "In tests on three to fourteen oxide cells each, other k-points, a higher cutoff or HSE06 moved the value at 300 K by under 2%. Twice the atoms moved Al₂O₃'s by 2%, and SiO₂'s by −1 ± 8%. VASP's force constants, with our own sum, agreed within 3% in two cells.", "cautions": ["Some of these results are doubtful; see the notes after them."], "at_300_k_w_per_m_k": 0.62, "its_standard_error_over_the_cells": 0.01, "by_cell_at_300_k_w_per_m_k": {"1": 0.606, "2": 0.609, "3": 0.647, "4": 0.6, "5": 0.656, "6": 0.603}, "thermal_diffusivity_at_300_k_mm2_per_s": 0.295, "by_temperature_w_per_m_k": {"100 K": 0.339, "150 K": 0.448, "200 K": 0.524, "250 K": 0.579, "300 K": 0.62, "400 K": 0.674, "500 K": 0.706, "600 K": 0.726}, "notes_on_the_results": {"cautions": ["In cells 3 and 4, some interpolated modes away from Γ are imaginary, and are left out."]}}, "minimum_thermal_conductivity": {"method": "Cahill and Pohl's formula, for comparison, with the speeds of sound from Voigt's averages of VASP's r²SCAN+rVV10 elastic constants. For those a learned potential proposed how the ions follow a strain.", "known_error": "For about 75 oxides and nitrides, the value at 300 K was a median 1.0 times the measured one, and 0.7 to 1.6 for eight in ten. Such cells' Young's moduli average about a fifth under the measured ones, so the speeds are probably a tenth low.", "longitudinal_and_transverse_speeds_km_per_s": [3.65, 2.09], "at_300_k_w_per_m_k": 0.69, "at_high_temperature_w_per_m_k": 0.73}, "thermodynamics": {"method": "Our harmonic sums over the same r²SCAN+rVV10 modes of our DFT code, at constant volume.", "known_error": "They weren't checked against measurements. They leave out anharmonicity, expansion, the glass transition and the configurational entropy.", "heat_capacity_j_per_g_k": {"100 K": 0.133, "150 K": 0.192, "200 K": 0.238, "250 K": 0.273, "300 K": 0.299, "400 K": 0.334, "500 K": 0.354, "600 K": 0.367}, "vibrational_entropy_at_300_k_j_per_k_and_mole_of_atoms": 20.9, "zero_point_energy_mev_per_atom": 70.5}, "vibrations": {"method": "Our sums over the same harmonic r²SCAN+rVV10 modes and Allen–Feldman diffusivities of our DFT code, with the cells pooled. A participation ratio is 1 where all atoms share a mode's energy equally.", "known_error": "They weren't checked against measurements. In four cells of various glasses, VASP's wavenumbers agreed within about 5 cm⁻¹ (root mean square). So small a cell describes the lowest band poorly, and overstates a localised mode's participation ratio.", "columns": ["per cent of the modes", "their mean diffusivity in mm²/s", "per cent of the conductivity at 300 K", "their mean participation ratio at Γ", "per cent of the infrared intensity at Γ, by the Born charges of every cell"], "by_wavenumber_per_cm": {"0 to 100": [12.0, 0.489, 26.6, 0.26, 0.8], "100 to 200": [18.2, 0.314, 25.1, 0.36, 5.1], "200 to 300": [15.8, 0.28, 18.0, 0.39, 12.4], "300 to 400": [14.1, 0.265, 13.6, 0.34, 13.3], "400 to 500": [11.3, 0.17, 6.1, 0.23, 9.5], "500 to 600": [6.6, 0.136, 2.4, 0.14, 14.0], "600 to 700": [9.2, 0.222, 4.4, 0.2, 31.2], "700 to 800": [4.2, 0.183, 1.4, 0.16, 8.5], "800 to 900": [3.8, 0.338, 1.7, 0.2, 2.7], "900 to 1000": [4.1, 0.188, 0.8, 0.16, 2.1], "1000 to 1100": [0.6, 0.038, 0.0, 0.07, 0.2]}}, "dielectric_response": {"method": "Perturbation theory in r²SCAN+rVV10 by our DFT code, on a shifted 2×2×2 mesh, with the ions' part from the harmonic modes at Γ. One soft mode can dominate that part in a cell, so these are medians over every cell.", "known_error": "These weren't themselves checked against measurements. In 356 oxide cells both constants were a median 2% above those of a method in VASP, whose static constant erred by about 25% against measured oxides. That one was 1.6 to 1.8 times too high for five of nine films with much La or Zr, and only 0.4 to 0.6 of the four highest measured constants, those of Nb₂O₅, SrTa₂O₆, LaLuO₃ and a bismuth borate.", "electronic_dielectric_constant": 4.2, "static_dielectric_constant": 19.9, "mean_born_charges_e": {"O": -2.48, "Ta": 6.29, "Te": 4.32}}, "run_times": ["r²SCAN+rVV10 relaxation, perturbation theory with a field and Allen–Feldman sums in our DFT code, 6 runs (100 to 103 atoms): 631 to 746 s each on 16 vCPUs (AMD EPYC)."]}